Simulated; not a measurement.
{"formula": "CoIn3", "space_group": "P4_2/mnm", "property": "Seebeck coefficient against doping and temperature", "of": {"carriers": "holes"}, "method": {"name": "Boltzmann equation at a constant relaxation time, on HSE06's bands with spin–orbit coupling, as our own script fitted them to its levels and r²SCAN's", "program": "The DFT code and BoltzTraP2 26.3.1", "known_error": "In our tests on five undoped semimetals at 300 K, it had the wrong sign in two, and missed the measured coefficients by 8 to 79 μV/K, while it gave another, Fe₂VAl, a false gap of about 1 eV. In later tests with the DFT code on ScAs and WSi₂, whose bands overlap by over 1 eV, it had the right signs, and missed their small coefficients by up to 7 μV/K. Our only test on a doped crystal whose bands overlap by over 0.1 eV in r²SCAN was Cu₃SbSe₄, which is really a semiconductor, and there it missed measured coefficients by up to 370 μV/K."}, "notes": ["BoltzTraP2 interpolated the bands from 627 k-points that symmetry leaves distinct, and misses further points near the edges by about 7 meV.", "Each mass is that of one parabolic band with as many holes and the same conductivity or Seebeck coefficient. Those are of the holes alone, and count the undoped crystal's own among them.", "The values without an axis are for grains of all orientations side by side.", "While one sign of carrier conducts, the coefficient depends on how the relaxation time changes with energy, and not on its length. The second set of values has scattering in proportion to the density of states, which in doped crystals missed measurements by more, nearly always falling short, and sometimes had the wrong sign. Among undoped semimetals it had the measured sign in CoSi, NbP, NbAs, TaAs and ScAs, but on r²SCAN's bands not in Fe₂VAl.", "Doping only moves the Fermi level in the static crystal's bands, which is crude at 10²¹ per cm³. Phonon drag and polarons are left out, and whether the crystal can be so doped or so heated isn't calculated."], "caution": "Some of these results are doubtful; see the notes after them.", "values": {"seebeck_coefficient_microvolt_per_K": null}, "structure": {"cell": {"a": 6.808, "c": 7.074}, "sites": [["Co", "4f", 0.1529, 0.1529, 0], ["In", "4c", 0, 0.5, 0], ["In", "8j", 0.3458, 0.3458, 0.2581]], "relaxed_in": "r²SCAN", "starting_structure": "a measured one from the Crystallography Open Database"}, "ground_state": {"method": "r²SCAN", "program": "dft", "energy_above_hull_meV_per_atom": 0, "magnetic_order": "none"}, "notes_on_the_results": {"notes": ["The fit to HSE06's levels misses by more than our check allows. So the figures are only a guide, and aren't counted as this crystal's values.", "The bands are r²SCAN's, corrected by a fit to HSE06's own levels at 60 k-points. Near the edges the fit misses a point that is left out of it by about 32 meV, on average.", "The bands have an overlap of 0.87 eV, against an overlap of 0.59 eV in r²SCAN with spin–orbit coupling. A narrow gap or an overlap can change much with the method, and these results with it.", "Within 0.3 eV of their top, the valence bands have maxima at A (one valley, shared by 2 bands) and at a point near k = (0, 0, 0.32) (2 valleys, 0.20 eV lower). Here k is in the reciprocal axes of the conventional cell. Near the conduction band's bottom the fit misses one of HSE06's own levels by 26 meV. Valleys with a barrier of under 15 meV between them count as one.", "If the real crystal has a gap, even HSE06 may leave it too narrow or closed, since the structure was relaxed without one, which can move the bonds that set it.", "The undoped crystal's own electrons and holes change the coefficient by 10 μV/K or more up to 10²¹ per cm³ at 300 K, up to 10²¹ at 600 K and up to 10²¹ at 900 K, and the second set's often at heavier doping and lower temperature too. Those values, of which some even have their sign reversed, hang on the overlap, and on giving electrons and holes the same relaxation time.", "The undoped values hang on the overlap, and the coefficient above all on the assumption that electrons and holes have the same relaxation time.", "No doping that was calculated gives the coefficient the carriers' own sign, so they have no power factor.", "The remaining notes are on the crystal's structure and ground state.", "Learned potentials relaxed some other structures of this formula and put them higher, and DFT didn't calculate them, so one may still be lower."]}, "run_times": {"this_property": ["r²SCAN+SOC single point with band energies, 15 runs (16 atoms, 150 k-points): from 28 s (bands at 6 k-points) to 75 s (bands at 65 k-points) on 16 vCPUs (AMD EPYC), summing to 13 min.", "Gaussian-process model of a hybrid's correction to the bands, 5 runs: 2 to 4 s each on 4 vCPUs (AMD EPYC), summing to 14 s.", "HSE06+SOC single point with band energies, 9 runs (16 atoms, 3×3×3 k-mesh, bands at 6 k-points, light settings): 6.9 to 9.7 min each on 32 vCPUs (AMD EPYC), summing to 69 min.", "BoltzTraP2, band interpolation and Boltzmann transport (16 atoms, 24 bands, 627 irreducible k-points): 13 s on 4 vCPUs (AMD EPYC).", "BoltzTraP2, band interpolation and search for valleys (16 atoms, 24 bands, 627 irreducible k-points): 8 s on 4 vCPUs (AMD EPYC).", "Together these used 40 vCPU-hours."]}}